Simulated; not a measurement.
{"formula": "C7H6N6O2", "space_group": "P-1", "property": "relaxed structure and formation energy", "method": {"name": "r²SCAN+rVV10", "program": "dft", "known_error": "On molecular and organic crystals with hydrogen in our tests, none with a Hubbard U, it put 14 formation energies 0.1 eV per atom below their measured enthalpies, and made volumes 5% too small, on average. Its competing phases and elements may have used any of our builds. Put on one zero, their energies agreed within 0.13 meV per atom in nine of ten, but about one magnetic run in fifty ended in another state."}, "notes": ["The hull is built from a list of measured and predicted phases of these elements, in the same method. Most of those were relaxed by a learned potential and then loosely by DFT, which in a few left the potential's cell as it was.", "The formation energy leaves out zero-point energy, which matters with so much hydrogen, and in our tests those of compounds rich in N–H bonds lay 0.06 to 0.19 eV per atom below their measured enthalpies.", "The cohesive energy is relative to free atoms, and not to free molecules.", "An organic compound can lie far above the hull and still keep, since its bonds change only over high barriers.", "The groups are judged by their atoms' distances, and leave out bonds to metals.", "A label such as C1 counts that element's sites, in the structure's order.", "The formation energy is relative to graphite, H₂ molecules, O₂ molecules and N₂ molecules.", "Our list of phases has no other structure of this formula, so none was compared.", "In a crystal of molecules, the gap in r²SCAN+rVV10 was typically 35 to 45% narrower than by G₀W₀ in our tests."], "structure": {"cell": {"a": 7.797, "b": 7.756, "c": 8.447, "alpha": 70.5, "beta": 72.28, "gamma": 60.77}, "sites": [["C", "2i", 0.0266, 0.1937, 0.1721], ["C", "2i", 0.0251, 0.1052, 0.7418], ["C", "2i", 0.0792, 0.9049, 0.8308], ["C", "2i", 0.1267, 0.7923, 0.3548], ["C", "2i", 0.1829, 0.0905, 0.2643], ["C", "2i", 0.2323, 0.8917, 0.3582], ["C", "2i", 0.3583, 0.3171, 0.1377], ["H", "2i", 0.0149, 0.6491, 0.8935], ["H", "2i", 0.1611, 0.6379, 0.4256], ["H", "2i", 0.2025, 0.8284, 0.8996], ["H", "2i", 0.3251, 0.2741, 0.9244], ["H", "2i", 0.3517, 0.8172, 0.432], ["H", "2i", 0.4276, 0.4424, 0.8934], ["O", "2i", 0.054, 0.397, 0.7106], ["O", "2i", 0.2821, 0.1108, 0.8172], ["N", "2i", 0.1276, 0.2118, 0.7555], ["N", "2i", 0.2891, 0.1932, 0.2659], ["N", "2i", 0.3307, 0.1867, 0.4145], ["N", "2i", 0.3475, 0.3637, 0.9727], ["N", "2i", 0.4175, 0.3019, 0.3755], ["N", "2i", 0.4389, 0.3859, 0.2065]], "relaxed_in": "r²SCAN+rVV10", "before_relaxation": {"source": "a measured one from the Crystallography Open Database", "space_group": "P-1", "cell": {"a": 7.889, "b": 7.992, "c": 8.588, "alpha": 68.13, "beta": 74.05, "gamma": 63.13}, "sites": [["C", "2i", 0.0181, 0.1993, 0.184], ["C", "2i", 0.023, 0.0976, 0.7479], ["C", "2i", 0.0844, 0.8985, 0.8252], ["C", "2i", 0.1323, 0.7973, 0.3419], ["C", "2i", 0.1779, 0.0945, 0.269], ["C", "2i", 0.2354, 0.8954, 0.3505], ["C", "2i", 0.3602, 0.3139, 0.1451], ["H", "2i", 0.023, 0.659, 0.8678], ["H", "2i", 0.171, 0.654, 0.402], ["H", "2i", 0.198, 0.828, 0.8815], ["H", "2i", 0.329, 0.278, 0.948], ["H", "2i", 0.347, 0.822, 0.4084], ["H", "2i", 0.415, 0.426, 0.91], ["O", "2i", 0.0542, 0.3808, 0.7233], ["O", "2i", 0.2766, 0.1046, 0.8275], ["N", "2i", 0.1255, 0.2019, 0.7661], ["N", "2i", 0.2843, 0.1965, 0.2731], ["N", "2i", 0.3182, 0.1938, 0.4226], ["N", "2i", 0.353, 0.3558, 0.9804], ["N", "2i", 0.4087, 0.3054, 0.3824], ["N", "2i", 0.4392, 0.3828, 0.2117]]}}, "values": {"formation_energy_eV_per_atom": 0.013, "energy_above_hull_meV_per_atom": 404, "cohesive_energy_eV_per_atom": 4.87, "band_gap_eV": 2.1, "gap_is_direct": false, "least_direct_gap_eV": 2.15, "density_g_per_cm3": 1.65, "volume_Å3_per_atom": 9.86, "magnetic_order": "none", "covalent_groups_of_non_metals_per_formula_unit": {"C7H6N6O2": 1}, "dimensions_of_bonding": 0, "is_polar": false, "nearest_neighbours_Å": {"H–N": 1.02, "C–H": 1.08, "O–N": 1.22, "N–N": 1.27, "C–N": 1.33, "C–C": 1.38}, "neighbours": {"C1, C3, C4 and C6": "1 H at 1.08 to 1.09 Å and 2 C at 1.38 to 1.40 Å (C–C–C 119°)", "C2 and C5": "2 C at 1.39 to 1.40 Å and 1 N at 1.41 to 1.45 Å", "C7": "3 N (1 at 1.33, 1 at 1.34 and 1 at 1.36 Å)", "H1, H2, H3 and H5": "1 C at 1.08 to 1.09 Å", "H4": "1 N at 1.02 Å, facing 1 O at 1.98 Å (N–H···O 177°)", "H6": "1 N at 1.03 Å, facing 1 N at 1.91 Å (N–H···N 166°)", "O1 and O2": "1 N at 1.22 to 1.23 Å", "N1": "2 O at 1.22 and 1.23 Å (123° apart) and 1 C at 1.45 Å", "N2": "2 C at 1.36 and 1.41 Å and 1 N at 1.37 Å", "N3 and N5": "2 N at 1.27 to 1.37 Å (106 to 112° apart)", "N4": "2 H at 1.02 and 1.03 Å (118° apart) and 1 C at 1.34 Å", "N6": "1 C at 1.33 Å and 1 N at 1.35 Å (C–N–N 106°)"}, "lowest_mixture_of_other_formulas": [{"formula": "NH4CH2O2N", "space_group": "Ibam", "share_of_atoms": 0.524, "formation_energy_eV_per_atom": -0.731, "structure_is_from": "the Materials Project"}, {"formula": "C", "share_of_atoms": 0.286}, {"formula": "N2", "space_group": "P4_2/mnm", "share_of_atoms": 0.191, "formation_energy_eV_per_atom": -0.047, "structure_is_from": "the Materials Project"}], "energy_above_that_mixture_meV_per_atom": 404}, "measured": ["Measured at 295 K: a = 7.889 Å, b = 7.992 Å, c = 8.588 Å, α = 68.13°, β = 74.05° and γ = 63.13° (Lyakhov et al., Acta Crystallographica C, 2008; COD 2016734). The relaxed volume is 6.9% smaller. In the measured cell, the relaxed fractional coordinates put every atom but H within 0.14 Å of its measured place, and every H within 0.23 Å. A measured place of H is often rough, above all where it was found with X-rays, which hardly see H and put it too near the atom that it is bonded to.", "Measured: volume 10.58 Å³/atom (295 K, diffraction)."], "notes_on_the_results": {"notes": ["DFT reaches this structure both by itself and after a learned potential has taken the relaxation's first steps. No distortion of lower symmetry was looked for, except any that an order of spins or orbitals brings, so the crystal may be unstable against one.", "Its volume ends 7% smaller than in the measured structure from which it began. The calculation leaves out thermal and zero-point expansion.", "The strongest bonds, judged by their lengths, form separate C₇H₆O₂N₆ groups, and the shortest contact between those is H–N at 1.91 Å. Between atoms other than H it is N–N at 2.85 Å.", "No moments survive from a start with parallel spins.", "The band gap is indirect, from the zone-boundary point k = (0.5, 0, 0) to a point near k = (0.33, 0.64, 0.13). The least direct gap lies at a point near k = (0.56, 0.17, −0.04). Here k is in the reciprocal axes of the conventional cell."]}, "run_times": {"relaxation_and_ground_state": ["The learned potential PET-MAD, first guess at the structure, which DFT may not use (42 atoms): 25 s on 4 vCPUs (Intel Xeon).", "r²SCAN+rVV10 single point, 2 runs (42 atoms, 3×3×3 k-mesh, spin-polarised): 8 to 14 s each on 16 vCPUs (AMD EPYC).", "r²SCAN+rVV10 relaxation, 5 runs (42 atoms): from 7 s (18 k-points, 2 steps) to 28 s (3×3×3 k-mesh, 16 steps) on 16 vCPUs, summing to 80 s.", "r²SCAN+rVV10 single point with band energies, 2 runs (42 atoms, 3×3×3 k-mesh): 13 s (bands at 76 k-points) and 20 s (bands at 106 k-points) on 16 vCPUs.", "Together these used 38 vCPU-minutes."]}}